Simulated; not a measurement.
{"step": "MoH2Cp2* → MoHCp2* + H*", "abbreviations": {"Cp": "cyclopentadienyl, C5H5"}, "face": "Mo₃Si(110)", "about": "Part of a network of reactions for the thermal atomic layer deposition of Mo3Si on itself. The slab was cut from the crystal at rev-vdW-DF2's lattice (a = 4.891 Å), and is 6.7 Å thick, with its lowest 44% of atoms held and Si outermost. In rev-vdW-DF2 it had the lowest surface energy of 15 endings of 5 low-index faces that aren't polar, each in its smallest cell, at chemical potentials midway between those of the film's equilibria with its two neighbouring solids. In rev-vdW-DF2's tests of this slab with Cl, CO and an adatom, a finer k-mesh than the energies' moved an energy of adsorption by up to 0.008 eV (0.5%), a wider cell (where the site was the same) by 0.005 eV (0.3%), and more held layers by 0.05 eV (3.1%), where the percentages are of those energies' mean size.", "method": "Plane-wave PAW DFT in our DFT code. rev-vdW-DF2 made the structures and vibrations, from starts that learned potentials proposed, and r²SCAN+rVV10, optB88-vdW and RPBE are single points on those structures. optB88-vdW is close kin to rev-vdW-DF2, so their agreement shows little, and RPBE has no dispersion, so it binds large fragments too weakly. A star marks what is adsorbed. Each fragment is alone in its cell on a clean face, where a film that grows is crowded and rough. Energies are electronic, with no zero-point energy unless they say so. The slab is Mo72Si36, with its lowest 48 atoms held, in a cell of 2.03 nm² by 25 Å, with a dipole correction. Its k-mesh is 2×2 shifted for structures and 2×2 shifted for energies, which are extrapolated from a Gaussian smearing of 0.2 eV. Each energy had a search for lower electronic states. rev-vdW-DF2's also tested for a magnet, and the other methods have spin only where it found one. Wavenumbers are with the slab held still, so by the reduced mass the stretch of a bond to one of its atoms is too low, by up to about half where that atom is much the lighter. Reactants and products are each at their lowest found, and apart, from runs that aren't among those timed here. For a metal complex that any cycle doses, a whole silane, H2, O2, O3 and N2O, that is only among the forms in which it lands from the gas. Free molecules and solids were relaxed in rev-vdW-DF2 too, in cells and meshes of their own, and each method has one cutoff for them and the slab. Atoms count as bonded within 1.22 times the sum of their covalent radii plus 0.1 Å, and hollows of different stacking aren't told apart.", "search": "The learned potential PET-MAD began 18 scans and 40 guesses with the bonds half made, and refined the lowest, which it also tried at 24 other places. Another learned potential climbed from 32 copies of the lowest tops. DFT tried 4 of the lowest paths, and a lower one may exist. Moves between sites and conformers are taken to be faster than the step. One calculator jumped between all these structures, which is the likely cause of any warning on its trajectory's energy.", "known_errors": ["Against 15 barriers of small molecules on Ru, Rh, Ir and NiAl, derived from measurements (three are those of functionals that match molecular beams, one of them RPBE), the mean absolute error was 0.41 eV (46% of the mean size) in rev-vdW-DF2, 0.50 (55%) in r²SCAN+rVV10, 0.35 (39%) in optB88-vdW and 0.16 (18%) in RPBE. On average rev-vdW-DF2 put the 7 from the gas 0.56 eV (77%) too low, the 5 splittings on the surface 0.29 eV (31%) too low and the 3 recombinations 0.28 eV (22%) too high. In rev-vdW-DF2, 29 differences between them of over 0.2 eV (0.87 on average) were 58% off, and 86% had the right sign. So rev-vdW-DF2 missed our pass mark (0.2 eV and 25%, with differences under 50% off and 85% right in sign). RPBE met it. Trends between faces are barely tested. No measured case had a halogen, a precursor or a large ligand, or was on Mo or a silicide.", "In all 26 whole reactions that were checked against tabulated enthalpies (of metal halides, carbonyls and RuO₄), all four methods put the way from the gaseous precursor to the film too far uphill, by a mean 1.6 to 1.9 eV a molecule (47% to 57% of the mean size). Their spread doesn't show this error, and how it's shared among the steps is unknown.", "A random 162 steps were searched again on PET-MAD alone, about three times as hard and from another seed. In rev-vdW-DF2 its top was over 0.1 eV lower (about 14% of a typical barrier) in 24, and that much higher in 11. Only 10 of the lower ones were converged saddles that lead to the products, and those were at most 0.5 eV lower.", "As a test of the program alone, VASP made r²SCAN+rVV10 single points on the same structures for 1099 steps of smaller fragments without spin. Its barriers differed from our DFT code's by a mean 0.004 eV (0.6% of their mean size), and by at most 0.03."], "outcome": "The top is a saddle that was converged on DFT's forces, with a negative curvature along its mode. DFT relaxations from its two sides gave the structures before and after it. Those could stop at 0.05 eV/Å, so either may be a shelf and no true minimum.", "top_above_the_reactants_eV": {"r²SCAN+rVV10": 0.36, "optB88-vdW": 0.35, "RPBE": 0.25}, "top_above_the_free_molecule_eV": {"r²SCAN+rVV10": -1.1, "optB88-vdW": -1.1, "RPBE": 0.48, "signs": "differ, but only by RPBE's"}, "reaction_energy_eV": {"rev-vdW-DF2": -0.1, "r²SCAN+rVV10": -0.23, "optB88-vdW": -0.03, "RPBE": -0.06, "range": "0.20 eV, 190% of their mean size (0.20 eV without RPBE)", "signs": "too near zero to tell"}, "rates": {"about": "By transition-state theory, at kT/h over the highest in free energy of the top and the two sides, with no tunnelling, diffusion or count of equivalent paths. Where two fragments meet, a constant is per site, and is to be multiplied by both coverages. The adsorbate's atoms vibrate harmonically on a rigid slab, with imaginary modes and those under 50 cm⁻¹ raised to that, which understates the entropy of what is loosely bound.", "°C": [200, 300, 400], "forward": {"rev-vdW-DF2_zero_point_change_to_the_top_eV": -0.02, "rev-vdW-DF2_prefactor_over_the_top_at_300_°C_per_s": "5.2e+13", "log10_rate_constant_per_s": {"rev-vdW-DF2": [9.8, 10.5, 11.1], "r²SCAN+rVV10": [10.0, 10.7, 11.2], "optB88-vdW": [10.1, 10.8, 11.3], "RPBE": [11.2, 11.7, 12.1], "range": [1.4, 1.2, 1.0], "range_without_RPBE": [0.3, 0.3, 0.2]}}, "backward": {"rev-vdW-DF2_zero_point_change_to_the_top_eV": -0.08, "rev-vdW-DF2_prefactor_over_the_top_at_300_°C_per_s": "5.9e+13", "log10_rate_constant_per_s": {"rev-vdW-DF2": [9.4, 10.3, 10.9], "r²SCAN+rVV10": [8.3, 9.4, 10.1], "optB88-vdW": [10.5, 11.1, 11.6], "RPBE": [11.3, 11.8, 12.2], "range": [3.0, 2.4, 2.1], "range_without_RPBE": [2.2, 1.7, 1.5]}}, "from_the_gas": {"about": "Of an ideal gas that is trapped at every collision, and then either leaves or takes this step, on 15 sites a nm².", "collisions_per_site_and_s_at_10_Pa": [5300.0, 4900.0, 4500.0], "log10_chance_per_collision": {"rev-vdW-DF2": [0.0, 0.0, 0.0], "r²SCAN+rVV10": [0.0, 0.0, 0.0], "optB88-vdW": [0.0, 0.0, 0.0], "RPBE": [-9.1, -8.1, -7.5], "range": [9.1, 8.1, 7.5], "range_without_RPBE": [0.0, 0.0, 0.0]}}}, "in_rev-vdW-DF2": {"apart": {"MoH2Cp2*": "Mo to 1 Mo and 1 Si; C to 1 Mo; H to 1 Mo (×3)", "MoHCp2*": "Mo to 1 Mo and 1 Si; H to 1 Mo (×2)", "H*": "H to 3 Mo"}, "along_the_path": {"before": {"eV_against_the_top_on_the_structures_mesh": -0.22, "parting_Mo1–H23_Å": 1.81, "bonded": "Mo to 2 Mo and 2 Si; C to 1 Mo; H to 1 Mo (×2); H to 1 Si"}, "top": {"eV_against_the_top_on_the_structures_mesh": 0.0, "parting_Mo1–H23_Å": 2.53, "bonded": "Mo to 2 Mo and 2 Si; C to 1 Mo; H to 1 Mo (×2); H to 1 Si"}, "after": {"eV_against_the_top_on_the_structures_mesh": -0.35, "parting_Mo1–H23_Å": 3.52, "bonded": "Mo to 2 Mo and 2 Si; C to 1 Mo; H to 1 Mo (×2); H to 1 Mo and 1 Si"}}, "at_the_top": {"bonds_to_the_slab_Å": {"Mo1–Si(s)": [2.47, 3.04], "Mo1–Mo(s)": [2.83, 2.9], "C16–Mo(s)": [2.58], "H17–Mo(s)": [2.01], "H22–Mo(s)": [1.88], "H23–Si(s)": [1.55]}, "own_bonds_Å": {"Mo1–C2": 2.31, "Mo1–C4": 2.31, "C2–C4": 1.43, "Mo1–C6": 2.33, "C4–C6": 1.43, "Mo1–C8": 2.37, "C6–C8": 1.43, "Mo1–C10": 2.35, "C2–C10": 1.43, "C8–C10": 1.42, "C12–C14": 1.37, "Mo1–C16": 2.27, "C14–C16": 1.48, "C16–H17": 1.16, "C16–C18": 1.48, "C12–C20": 1.44, "C18–C20": 1.37, "Mo1–H22": 1.77}, "bader_charge_e": -0.68, "bader_charges_e": {"Mo1": 0.95, "C2": -0.14, "C4": -0.12, "C6": -0.12, "C8": -0.1, "C10": -0.12, "C12": -0.05, "C14": -0.08, "C16": -0.35, "C18": -0.07, "C20": -0.05}, "work_function_eV": {"clean": 4.7, "with_it": 4.25}, "d_band_centre_of_the_bonded_atoms_when_clean_eV": -0.28, "largest_move_of_a_slab_atom_Å": 0.13, "wavenumbers_cm-1": "359i 43 50 57 67 99 124 145 147 173 194 205 294 328 348 357 544 551 580 583 617 683 721 732 790 795 801 807 817 820 844 861 875 885 897 912 933 989 999 1022 1045 1047 1059 1093 1107 1122 1182 1241 1243 1267 1348 1357 1372 1395 1404 1412 1445 1503 1785 2305 3101 3112 3125 3128 3134 3135 3145 3153 3162", "structure_Å": "Mo1 0.00 0.00 1.84; C2 -1.36 0.59 3.61; H3 -1.71 1.61 3.72; C4 -0.14 0.06 4.14; H5 0.61 0.61 4.69; C6 -0.06 -1.31 3.76; H7 0.75 -2.00 4.00; C8 -1.24 -1.63 3.02; H9 -1.48 -2.60 2.58; C10 -2.03 -0.46 2.92; H11 -3.01 -0.39 2.43; C12 1.43 3.00 4.00; H13 1.16 3.69 4.80; C14 0.74 2.81 2.83; H15 -0.17 3.32 2.53; C16 1.42 1.76 2.03; H17 1.88 2.23 1.08; C18 2.59 1.39 2.86; H19 3.37 0.70 2.55; C20 2.58 2.13 4.02; H21 3.31 2.07 4.82; H22 0.26 -1.64 1.22; H23 2.31 -1.00 1.58; Mo(s) -0.23 -1.57 -0.59; Mo(s) 0.90 1.40 -0.46; Si(s) -1.62 0.56 0.06; Si(s) 2.37 -0.68 0.07"}}, "notes": ["Whatever has over nine atoms other than H is in a wider cell than the rest. Each energy is taken against its own cell's clean slab.", "In RPBE the reactant lies above the free molecule at this structure, so that method's rates here mean little."], "run_times": ["a search for a fragment's poses with the learned potential PET-MAD (131 atoms): 2,001 s on 16 vCPUs (Intel Xeon).", "a search for a step's saddles with the learned potential PET-MAD (131 atoms): 1,227 s on 16 vCPUs (AMD EPYC).", "rev-vdW-DF2 search for a saddle and its ends in our DFT code, with the learned potential PET-MAD choosing the steps, 2 runs (131 atoms): 1,308 to 2,539 s each on 16 vCPUs (AMD EPYC, Intel Xeon).", "rev-vdW-DF2 relaxation of a slab in our DFT code (108 atoms): 55 s on 16 vCPUs (AMD EPYC).", "rev-vdW-DF2 single point on a slab in our DFT code, with a search for lower electronic states, 3 runs (108 to 131 atoms): 33 to 408 s each on 16 vCPUs (AMD EPYC).", "r²SCAN+rVV10 single point on a slab in our DFT code, with a search for lower electronic states, 2 runs (108 to 131 atoms): 122 to 236 s each on 16 vCPUs (AMD EPYC).", "optB88-vdW single point on a slab in our DFT code, with a search for lower electronic states, 2 runs (108 to 131 atoms): 48 to 92 s each on 16 vCPUs (AMD EPYC, Intel Xeon).", "RPBE single point on a slab in our DFT code, with a search for lower electronic states, 2 runs (108 to 131 atoms): 31 to 46 s each on 16 vCPUs (AMD EPYC).", "searches for saddles and their ends with a learned potential, and not DFT (131 atoms): 24 s on one shared H100.", "rev-vdW-DF2 force constants of an adsorbate by finite differences in our DFT code, 4 runs (131 atoms): 1,331 to 2,233 s each on 16 vCPUs (AMD EPYC, Intel Xeon)."]}